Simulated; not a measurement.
{"formula": "TiPO4", "space_group": "Cmcm", "property": "refractive index and optical absorption", "method": {"name": "r²SCAN+U by independent particles, moved to HSE06's gap, without excitons, local fields, phonons or spin–orbit coupling", "program": "dft", "known_error": "We have no test on magnets, and in our tests on 54 other crystals with direct gaps over 1.2 eV, it missed the refractive index measured below the gap by 3% on average."}, "notes": ["In a magnet one shift for all transitions is crude, and those within an ion's own shell, which colour many such crystals, are missing.", "The onsets share the error of HSE06's gap. In our tests on seven magnetic oxides of Ti or V, HSE06's gap was 0.9 to 2.2 eV wider than the measured one.", "The remaining notes are on the crystal's structure and ground state.", "r²SCAN+U can choose the wrong magnetic order, or give one to a crystal that really has none.", "A U can give moments to a compound with one d electron that really has none, as it does the metal SrVO₃, and VO₂, whose ions really pair."], "values": {"refractive_index_at_long_wavelengths": 1.81, "electronic_permittivity": 3.29, "refractive_index_at_589_nm": 1.85, "refractive_index_at_589_nm_by_polarisation": {"along a": 1.78, "along b": 1.91, "along c": 1.85}, "birefringence_at_long_wavelengths": 0.124, "birefringence_at_589_nm": 0.136, "abbe_number": 35, "onset_of_direct_absorption_at_1_per_μm_eV": 3.46, "onset_above_band_gap_eV": 0.22, "onset_of_direct_absorption_at_10_per_μm_eV": 5.12, "direct_absorption_at_589_nm_per_μm": 0, "efficiency_of_an_ideal_solar_cell_0.5_μm_thick_by_direct_absorption_percent": 1.0}, "structure": {"cell": {"a": 5.304, "b": 7.935, "c": 6.434}, "sites": [["Ti", "4a", 0, 0, 0], ["P", "4c", 0, 0.3494, 0.25], ["O", "8f", 0, 0.2423, 0.0541], ["O", "8g", 0.2411, 0.4616, 0.25]], "relaxed_in": "r²SCAN+U (U = 1.4 eV on Ti)", "starting_structure": "a calculated one from the Open Quantum Materials Database"}, "ground_state": {"method": "r²SCAN+U", "program": "dft", "energy_above_hull_meV_per_atom": 0, "magnetic_order": "antiferromagnetic"}, "notes_on_the_results": {"notes": ["Every transition is moved up by 1.07 eV, which makes the least direct gap 3.29 eV, as in HSE06. The band gap in HSE06 is 3.24 eV, and without phonons nothing is absorbed between the two.", "The transition across r²SCAN+U's least direct gap is forbidden or nearly so: its Kane energy 2|p|²/m is under 0.01 eV. The first transition at that point whose mean Kane energy is 1 eV or more lies 2.96 eV higher.", "Some polarisation reaches 1 per μm at 3.43 eV, and at 3.51 eV all of them do, a spread of 0.08 eV. By axis, it is first reached at 3.51 eV along a, 3.47 eV along b and 3.43 eV along c.", "Up to 10 eV, the mean ε₂, smoothed by 0.1 eV, has 6 peaks, of which the lowest in energy and the most prominent are 0.14 at 3.6 eV, 2.9 at 6.2 eV, 2.4 at 7.9 eV and 3.0 at 9.3 eV.", "The remaining notes are on the crystal's structure and ground state.", "The crystal's relaxation began in space group Pnma with 48 atoms in the primitive cell, and ended within 0.03 Å of the higher symmetry of space group Cmcm."]}, "run_times": {"this_property": ["HSE06 single point with band energies (48 atoms, 18 k-points, bands at 6 k-points, spin-polarised): 56 s on 32 vCPUs (AMD EPYC).", "r²SCAN+U single point with independent-particle optics (48 atoms, 72 k-points, 36-point k-mesh for the optics, 329 bands, k·p interpolation between the k-points, spin-polarised): 2.1 min on 16 vCPUs (AMD EPYC).", "r²SCAN+U single point with independent-particle optics (48 atoms, 72 k-points, 1 k-point for the optics, 104 empty bands, spin-polarised): 49 s on 16 vCPUs (AMD EPYC).", "Together these used 76 vCPU-minutes."]}}